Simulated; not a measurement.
{"formula": "K2Y2TeS6", "space_group": "C2/m", "property": "band gap", "method": {"name": "HSE06, without phonons or spin–orbit coupling, but for the values that name the coupling", "program": "dft", "known_error": "In our tests on 150 semiconductors to which it gave 1 to 4 eV, HSE06 missed the measured gap by 0.3 eV on average, and was up to about 1 eV too narrow in ionic ones."}, "notes": ["HSE06's band edges were sought on its k-mesh, at points where the ground state's bands lie at or near their edges, and where its own levels pointed to a narrower gap. So a place that symmetry doesn't fix is usually taken from those bands, and is only rough.", "The change that spin–orbit coupling makes to the gap is from HSE06 made self-consistent with it.", "In our tests on 16 gaps under 4 eV, HSE06 with the coupling was 0.2 eV narrower than measured on average, and it can be 1 eV narrower in an ionic crystal.", "Coordinates of k are in the reciprocal axes of the conventional cell."], "structure": {"cell": {"a": 6.867, "b": 11.824, "c": 7.754, "beta": 107.17}, "sites": [["K", "4g", 0, 0.168, 0], ["Y", "4h", 0, 0.3337, 0.5], ["Te", "2c", 0, 0, 0.5], ["S", "4i", 0.257, 0, 0.3002], ["S", "8j", 0.2293, 0.1629, 0.6995]], "relaxed_in": "r²SCAN+rVV10", "starting_structure": "a calculated one from the Alexandria database"}, "values": {"band_gap_eV": 3.06, "gap_type": "indirect", "valence_top_at": "near k = (0, 0.44, 0)", "conduction_bottom_at": "zone-boundary point k = (0.5, 0.5, −0.5)", "least_direct_gap_eV": 3.1, "least_direct_gap_at": "near k = (0.01, 0.47, −0.01)", "band_gap_with_spin_orbit_eV": 2.86, "gap_type_with_spin_orbit": "direct, or nearly so", "least_direct_gap_with_spin_orbit_eV": 2.86}, "ground_state": {"method": "r²SCAN+rVV10", "program": "dft", "energy_above_hull_meV_per_atom": 29, "band_gap_eV": 2.62, "band_gap_with_spin_orbit_eV": 2.44, "magnetic_order": "none"}, "run_times": {"this_property": ["HSE06 single point with band energies, 2 runs (11 atoms): 15 s (18 k-points, bands at 3 k-points) and 23 s (36 k-points, bands at 6 k-points) on 16 vCPUs (Intel Xeon).", "HSE06+SOC single point with band energies (11 atoms, 18 k-points, bands at 3 k-points): 2.3 min on 16 vCPUs (Intel Xeon).", "Together these used 47 vCPU-minutes."]}}